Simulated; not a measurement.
{"formula": "LiLaTl2", "space_group": "Fm-3m", "property": "orbital make-up of the electronic states", "method": {"name": "r²SCAN, with Löwdin's projections of the states", "program": "our DFT code", "known_error": "In our tests on 61 crystals, our DFT code and VASP agreed within 0.05 eV on a centre and 1 point on a share nine times in ten, but another choice of orbitals often changes a share by 10 to 60% of itself, and typically moves a centre by 0.1 eV, or by 0.3 for an early metal's d and 0.7 for a metal's p."}, "notes": ["Our DFT code projects the states on free atoms' orbitals, made orthogonal by Löwdin's method, and our own script averages over energy, so counts and shares are approximate.", "A shell's centre is the mean energy of the middle 80% of its filled states, over all its element's atoms, and its marks are the means around their 10% and 90% points. Its count includes its share of the bonds, so a formally empty shell has one too.", "Energies are from the Fermi level, and states are counted down to −12 eV, or −17 for La 5d, Tl 6s and Tl 6p. A shell may have gaps between its marks, so its centre is a mean and needn't be a level. Weight in a distant band can pull a mark far out, and the centre too.", "Densities of states are of both spins, and are converged to about 5%, except beside narrow peaks and in dips. Those at the Fermi level are averaged over about 0.1 eV, so beside a steep edge they take in its tail.", "The rest of the states lies in shells that aren't named, such as most elements' outer s, or in no orbital, as between the atoms. Most metals' empty p shells aren't projected on, so their neighbours' counts and shares take in part of that weight.", "The d shell of La is wide enough to take in part of the neighbours' states, so its weight in the filled states and at the Fermi level can be too high.", "The f shell of La is empty in the free atom, so its count is mixed in from other states, and its weight in the filled states and at the Fermi level depends much on the projection.", "These states are calculated without spin–orbit coupling, which would split Tl 6p."], "caution": "The crystal's structure or ground state is in some doubt; see the notes after the results.", "values": {"filled_shells": {"La 5d": {"electrons_per_atom": 2.3, "centre_eV": -2.43, "lower_mark_eV": -7.3, "upper_mark_eV": -0.5}, "La 4f": {"electrons_per_atom": 0.2, "centre_eV": -0.99, "lower_mark_eV": -4.2, "upper_mark_eV": -0.2}, "Tl 6s": {"electrons_per_atom": 1.4, "centre_eV": -6.65, "lower_mark_eV": -7.7, "upper_mark_eV": -4.7}, "Tl 6p": {"electrons_per_atom": 2.0, "centre_eV": -1.62, "lower_mark_eV": -4.8, "upper_mark_eV": -0.5}}, "states_at_the_fermi_level_per_eV_per_atom": 0.38, "mean_states_per_eV_per_atom_in_ranges_from_the_fermi_level": {"−1.5 to 0 eV": 0.54, "−0.3 to 0 eV": 0.29, "0 to 0.3 eV": 0.46, "0 to 1.5 eV": 0.72}, "shares_at_the_fermi_level_percent": {"Tl 6p": 46, "La 5d": 27, "La 4f": 11, "Tl 6s": 8, "the rest": 7}, "states_at_the_fermi_level_per_eV_per_atom_of_its_element": {"La 5d": 0.42, "La 4f": 0.17, "Tl 6s": 0.064, "Tl 6p": 0.35}}, "structure": {"cell": {"a": 7.554}, "sites": [["Li", "4a", 0, 0, 0], ["La", "4b", 0.5, 0.5, 0.5], ["Tl", "8c", 0.25, 0.25, 0.25]], "relaxed_in": "r²SCAN", "starting_structure": "a calculated one from the Materials Project"}, "ground_state": {"method": "r²SCAN", "program": "our DFT code", "energy_above_hull_meV_per_atom": 27, "magnetic_order": "none"}, "notes_on_the_results": {"notes": ["Within 1.5 eV of the Fermi level the density of states, per eV and atom and averaged over about 0.1 eV, is highest (1.63) at +1.45 eV. Within 1.5 eV of the Fermi level it is lowest (0.28) at −0.10 eV.", "The remaining notes are on the crystal's structure and ground state.", "The crystal lies 27 meV per atom above another structure of this formula, one built by analogy with a form of LiLaGe₂, in space group Pnma.", "Spin–orbit coupling takes the ground state's density of states at the Fermi level from 0.38 to 0.24 per eV per atom."]}, "run_times": {"this_property": ["Our DFT code, r²SCAN single point with density of states (4 atoms, 8×8×8 k-mesh, 15×15×15 k-mesh for the density of states): 15 s on 4 vCPUs (Intel Xeon)."]}}